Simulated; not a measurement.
{"material": "TiNi2Cu", "space_group": "Pmmn (59)", "method": "Plane-wave PAW DFT in our DFT code, on a perfect, fully ordered crystal, which may really be disordered, or stable only at another pressure or temperature. The main method, r²SCAN, relaxed it at 0 K within its space group, and searched its primitive cell for a lower electronic or magnetic state. Its Fermi surface is in r²SCAN, PBEsol, LAK (the meta-GGA of Lebeda, Aschebrock and Kümmel) and HSE06, all from that structure and any moments, with no further search. Spin–orbit coupling is left out unless it's named. The interpolated bands were cut into sheets at a row of energies, for a thermal mean at 295 K, and Chambers's formula was summed over the electrons' semiclassical orbits on them, without magnetic breakdown. Except in any section on phonons, the scattering isn't calculated. Every state is assumed to have either the same mean free path λ or the same relaxation time, whose size then cancels from the weak-field Hall coefficient.", "definitions": "The Hall tensor R is that of E = (R B) × J, and is negative for electrons. Its mean is a third of its trace. The Hall density is 1/|eR|, from that mean, and counts the carriers only for a single round pocket. ρλ is the resistivity times an equal path, and its mean is that of the mean conductivity. The Hall mobility is the size of the mean R over the mean resistivity, so in an anisotropic metal it mixes directions. It's left out where the anisotropy is extreme, or puts it above the mobility for every choice of axes. The ballistic conductance is per area of the named plane. x lies along a, y in the plane of a and b, and z at right angles to both.", "tests": "Our tests, as shares of a Hall tensor's largest component (or of 0.5e-10 m³/C, if that is more), for assumed scattering: in the main method, finer meshes and sheets moved about 4,000 metals' tensors at 0 K by a median 0.3%, about one in 100 by over 10%, and the worst by 56%. Our own sum over the triangles stands in for the orbits where the usual sheets failed, where ρλ differs over tenfold between directions, or where the tensors at 0 and 295 K lie very far apart. In PBEsol, VASP with BoltzTraP2 repeated 131 cells of up to 8 atoms within a median 2.5% for equal paths and 5% for equal times, though a tenth were over about 20% off, and the worst 73%. The finer settings moved the mean transverse magnetoresistance at 100 T nm by a median 0.3% of itself and up to 20%, where it's over 0.001%. HSE06's k-mesh is twice as coarse as the others', and neither it nor the phonons' meshes were tested.", "lab_check": "Our Hall coefficients missed their lab check, which was fixed beforehand for equal paths. In 15 nonmagnetic compounds at room temperature, two of them silicides and none an aluminide, the main method's differed from the measured ones by a median 59%, with one sign wrong, and 5 of 14 elements' signs were wrong too. For equal times the compounds' differed by 57%, with no sign wrong. With the phonons' own scattering they differed by 39%, with no sign wrong, in the 14 that gave a value. Most of the measurements are of films or were read off figures, and three doubtful ones were left out. Other studies of three of our worst misses, which we looked for only afterwards, differ from those used by up to tenfold and lie nearer to ours, so these figures may overstate our errors up to twofold.", "doubts": ["Some of these results are doubtful; see the notes after them."], "with_the_phonons'_scattering": {"method": "The linearised Boltzmann equation was solved at 295 K, at each functional's own 0 K lattice and without spin–orbit coupling, with harmonic phonons and their couplings from density-functional perturbation theory. It leaves out thermal expansion, anharmonicity, defects and all other scattering. The mean free path is ρλ over the resistivity, averaged over three axes.", "by_method": {"r²SCAN": {"Hall_coefficient_1e-10_m3_C": {"field along a": 2.32, "field along b": -1.56, "field along c": 0.224, "mean": 0.327}, "resistivity_uohm_cm": {"along a": 10.3, "along b": 12.4, "along c": 27.8, "mean": 14.0}, "mean_free_path_nm": 8.26, "Hall_mobility_cm2_V_s": 2.3, "cell_lengths_A": [4.19, 5.136, 4.384]}}, "the_resistivity's_lab_check": "This method missed its lab check. At room temperature the main method differed from the measured phonon-limited resistivities of 10 compounds by a factor of 1.6 on average (7 too low). Studies of one compound can differ by 70%. It differed from 16 less certain values, most of which include defects' resistance, by a factor of 1.9 on average (15 too low)."}, "Hall_coefficient_at_295_K_for_assumed_scattering_1e-10_m3_C": {"r²SCAN": {"equal_mean_free_paths": {"field along a": 2.03, "field along b": -0.351, "field along c": 0.831, "mean": 0.838}, "equal_relaxation_times": {"field along a": 3.57, "field along b": -0.454, "field along c": 0.736, "mean": 1.28}}, "PBEsol": {"equal_mean_free_paths": {"field along a": 2.02, "field along b": -0.224, "field along c": 0.745, "mean": 0.847}, "equal_relaxation_times": {"field along a": 3.87, "field along b": -0.193, "field along c": 0.701, "mean": 1.46}}, "LAK": {"equal_mean_free_paths": {"field along a": 2.19, "field along b": -0.556, "field along c": 0.783, "mean": 0.805}, "equal_relaxation_times": {"field along a": 3.59, "field along b": -0.746, "field along c": 0.726, "mean": 1.19}}, "HSE06": {"equal_mean_free_paths": {"field along a": 2.09, "field along b": -0.444, "field along c": 1.05, "mean": 0.899}, "equal_relaxation_times": {"field along a": 2.4, "field along b": -1.05, "field along c": 0.452, "mean": 0.604}}}, "its_mean_for_equal_paths": {"sign": "All 4 methods with a value have it positive, though they share that assumption.", "range_across_methods_1e-10_m3_C": 0.094, "as_percent_of_their_mean_size": 11.0}, "from_that_mean": {"r²SCAN": {"sign": "as of holes", "Hall_density_1e22_per_cm3": 7.45, "Hall_density_per_atom": 0.879, "Hall_mobility_for_each_nm_of_path_cm2_V_s": 0.713}, "PBEsol": {"sign": "as of holes", "Hall_density_1e22_per_cm3": 7.37, "Hall_density_per_atom": 0.869, "Hall_mobility_for_each_nm_of_path_cm2_V_s": 0.729}, "LAK": {"sign": "as of holes", "Hall_density_1e22_per_cm3": 7.75, "Hall_density_per_atom": 0.914, "Hall_mobility_for_each_nm_of_path_cm2_V_s": 0.678}, "HSE06": {"sign": "as of holes", "Hall_density_1e22_per_cm3": 6.95, "Hall_density_per_atom": 0.819, "Hall_mobility_for_each_nm_of_path_cm2_V_s": 0.753}}, "by_band_in_r²SCAN_for_equal_paths": {"about": "The bands near the Fermi level, upwards in energy, but for those with next to no part. Two that a screw axis sticks together on a face of the zone count as one.", "bands": [{"percent_of_the_conductivity": 6.2, "part_of_the_mean_Hall_coefficient_1e-10_m3_C": 0.741}, {"percent_of_the_conductivity": 83.1, "part_of_the_mean_Hall_coefficient_1e-10_m3_C": 1.29}, {"percent_of_the_conductivity": 10.7, "part_of_the_mean_Hall_coefficient_1e-10_m3_C": -1.2}]}, "magnetoresistance": {"about": "The rise of the resistivity in a field, in % and to no finer than 0.001, for equal paths. It depends only on the field times the path. A mean is over fields and currents along x, y and z. These values have no lab check.", "transverse_mean": {"r²SCAN": {"100 T nm": 0.67, "1000 T nm": 26.0}, "PBEsol": {"100 T nm": 0.69, "1000 T nm": 27.0}, "LAK": {"100 T nm": 0.66, "1000 T nm": 26.0}, "HSE06": {"100 T nm": 0.6, "1000 T nm": 26.0}}, "longitudinal_mean": {"r²SCAN": {"100 T nm": 0.29, "1000 T nm": 7.5}, "PBEsol": {"100 T nm": 0.3, "1000 T nm": 7.9}, "LAK": {"100 T nm": 0.27, "1000 T nm": 7.3}, "HSE06": {"100 T nm": 0.25, "1000 T nm": 6.7}}, "in_r²SCAN_at_100_T_nm": {"field along x": {"current along x": 0.24, "current along y": 0.27, "current along z": 0.94}, "field along y": {"current along x": 0.49, "current along y": 0.12, "current along z": 1.0}, "field along z": {"current along x": 0.91, "current along y": 0.4, "current along z": 0.52}}}, "Fermi_surface": {"r²SCAN": {"rho_lambda_1e-16_ohm_m2": {"along a": 9.03, "along b": 10.1, "along c": 22.1, "mean": 11.7}, "mean_speed_1e5_m_s": 4.27, "ballistic_conductance_1e15_S_m2": {"(001)": 0.439, "(100)": 0.78, "(010)": 0.739, "(110)": 0.712, "(101)": 0.63, "(011)": 0.559, "(111)": 0.632}}, "PBEsol": {"rho_lambda_1e-16_ohm_m2": {"along a": 8.92, "along b": 9.97, "along c": 21.8, "mean": 11.6}, "mean_speed_1e5_m_s": 4.03, "ballistic_conductance_1e15_S_m2": {"(001)": 0.44, "(100)": 0.789, "(010)": 0.746, "(110)": 0.72, "(101)": 0.637, "(011)": 0.564, "(111)": 0.64}}, "LAK": {"rho_lambda_1e-16_ohm_m2": {"along a": 9.09, "along b": 10.3, "along c": 22.0, "mean": 11.9}, "mean_speed_1e5_m_s": 4.22, "ballistic_conductance_1e15_S_m2": {"(001)": 0.44, "(100)": 0.774, "(010)": 0.726, "(110)": 0.703, "(101)": 0.625, "(011)": 0.552, "(111)": 0.625}}, "HSE06": {"rho_lambda_1e-16_ohm_m2": {"along a": 9.59, "along b": 9.57, "along c": 23.4, "mean": 11.9}, "mean_speed_1e5_m_s": 5.83, "ballistic_conductance_1e15_S_m2": {"(001)": 0.423, "(100)": 0.746, "(010)": 0.754, "(110)": 0.703, "(101)": 0.603, "(011)": 0.56, "(111)": 0.618}}}, "at_0_K": {"Hall_coefficient_1e-10_m3_C": {"r²SCAN": {"equal_mean_free_paths": {"field along a": 2.09, "field along b": -0.447, "field along c": 0.927, "mean": 0.857}, "equal_relaxation_times": {"field along a": 3.57, "field along b": -0.502, "field along c": 0.755, "mean": 1.27}}}, "largest_change_of_a_component_with_finer_meshes_and_sheets_in_r²SCAN": {"equal_mean_free_paths": {"1e-10_m3_C": 0.002, "percent_of_the_largest_component": 0.1}, "equal_relaxation_times": {"1e-10_m3_C": 0.004, "percent_of_the_largest_component": 0.1}}}, "copper_calculated_likewise": {"Hall_coefficient_at_295_K_1e-10_m3_C": {"with_the_phonons'_scattering": {"r²SCAN": -0.399, "PBEsol": -0.389, "RPBE": -0.477}, "equal_mean_free_paths": {"r²SCAN": -0.357, "PBEsol": -0.358, "LAK": -0.35, "HSE06": -0.375}, "equal_relaxation_times": {"r²SCAN": -0.452, "PBEsol": -0.453, "LAK": -0.444, "HSE06": -0.472}}, "transverse_magnetoresistance_at_100_T_nm_percent": {"r²SCAN": 0.027, "PBEsol": 0.027, "LAK": 0.027, "HSE06": 0.028}}, "structure_in_r²SCAN": {"conventional_cell": {"lengths_A": [4.19, 5.1359, 4.3838], "angles_deg": [90.0, 90.0, 90.0]}, "primitive_vectors_A": [[4.19, 0.0, 0.0], [0.0, 5.1359, 0.0], [0.0, 0.0, 4.3838]], "fractional_sites": [["Ti", 0.0, 0.0, 0.1688], ["Ti", 0.5, 0.5, 0.8312], ["Ni", 0.0, 0.7512, 0.6731], ["Ni", 0.0, 0.2488, 0.6731], ["Ni", 0.5, 0.2512, 0.3269], ["Ni", 0.5, 0.7488, 0.3269], ["Cu", 0.0, 0.5, 0.1914], ["Cu", 0.5, 0.0, 0.8086]]}, "notes_on_the_results": {"doubts": ["In HSE06 the program warned of a possible lower state, with a gap or unpaired spins, though true metals can get that warning too. None was searched for.", "In r²SCAN its ρλ differs 2.4-fold between directions, so a polycrystal's Hall coefficient can lie far from this mean."]}, "run_times": ["r²SCAN relaxation of the crystal, with a search for lower electronic states, in our DFT code (8 atoms): 247 s on 32 vCPUs (Intel Xeon).", "r²SCAN Fermi sheets at 295 K, with their orbits in a magnetic field, in our DFT code (8 atoms): 296 s on 16 vCPUs (AMD EPYC 9755).", "r²SCAN Fermi sheets at 0 K, with their orbits in a magnetic field, in our DFT code, 2 runs (8 atoms): 43 to 66 s each on 16 vCPUs (Intel Xeon).", "PBEsol Fermi sheets at 295 K, with their orbits in a magnetic field, in our DFT code (8 atoms): 53 s on 16 vCPUs (AMD EPYC 9R45).", "LAK Fermi sheets at 295 K, with their orbits in a magnetic field, in our DFT code (8 atoms): 158 s on 16 vCPUs (Intel Xeon).", "HSE06 Fermi sheets at 295 K, with their orbits in a magnetic field, in our DFT code (8 atoms): 365 s on 16 vCPUs (Intel Xeon).", "r²SCAN phonons and their Hall coefficient, in our DFT code (8 atoms): 2,187 s on 32 vCPUs (Intel Xeon)."]}